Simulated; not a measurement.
{"material": "amorphous B₅₃Mg₄₇ oxynitride with 32% N", "nominal_atomic_percent": {"B": 25.35, "Mg": 22.48, "N": 16.69, "O": 35.47}, "how_its_cells_were_made": "The learned potential PET-MAD-S 1.6 cooled 6 melts of about 101 atoms (starting temperature 2600 to 3200 K) at 71 to 89 K/ps, with its pressure corrected to DFT's, to 45% of their starting temperature, and then to 300 K in a few ps. VASP, in r²SCAN+rVV10 without spin, then relaxed each glass's atoms and volume at 0 K. Springs kept the hot anions from pairing. So fast a quench leaves more disorder than a real glass has, and the composition may really crystallise or unmix.", "caution": "Some of these results are doubtful; see the notes after them.", "cell": "Number 4 of 6. One cell's values scatter about the glass's.", "atoms_in_the_cell": {"B": 24, "Mg": 22, "N": 16, "O": 34}, "structure": {"method": "A learned potential's quench, last relaxed in r²SCAN+rVV10 by our DFT code.", "cubic_cell_side_angstrom": 10.207, "positions_angstrom": {"B": [[6.08, 7.32, 3.77], [5.57, 0.59, 0.58], [9.92, 2.61, 9.05], [9.68, 0.24, 9.47], [3.94, 2.2, 8.02], [2.23, 6.57, 0.63], [8.77, 6.78, 6.91], [7.67, 4.22, 0.62], [9.03, 8.18, 0.25], [1.14, 1.27, 2.18], [9.9, 4.09, 4.24], [9.34, 0.84, 3.39], [4.66, 4.58, 7.33], [7.36, 0.72, 5.12], [4.47, 2.71, 1.32], [4.12, 8.72, 4.39], [3.83, 5.04, 4.93], [7.52, 4.4, 4.69], [3.7, 6.11, 8.93], [3.51, 8.92, 6.84], [2.74, 0.53, 5.32], [3.72, 8.31, 1.79], [0.05, 7.4, 4.99], [3.22, 1.27, 9.92]], "Mg": [[1.53, 8.8, 2.97], [4.66, 0.78, 3.2], [1.91, 0.61, 8.03], [4.94, 4.86, 2.6], [3.51, 8.64, 9.35], [7.93, 1.05, 0.75], [5.65, 3.94, 9.47], [1.66, 5.89, 2.89], [6.86, 2.49, 2.84], [8.1, 8.72, 5.52], [5.57, 6.91, 6.73], [2.13, 3.74, 0.07], [9.13, 4.0, 6.81], [9.32, 5.53, 9.61], [5.81, 10.2, 7.76], [0.62, 8.13, 8.04], [9.97, 3.2, 1.49], [8.66, 6.46, 2.76], [5.66, 2.99, 5.67], [6.4, 8.38, 1.49], [2.32, 3.03, 3.57], [10.04, 1.37, 6.05]], "N": [[2.67, 6.72, 9.44], [9.79, 7.65, 6.24], [0.34, 7.25, 3.72], [9.57, 1.57, 9.94], [2.52, 7.52, 1.67], [4.91, 3.2, 7.59], [3.22, 4.91, 3.78], [1.73, 2.33, 1.68], [3.84, 9.07, 3.04], [4.79, 5.59, 8.37], [8.71, 0.43, 4.64], [3.45, 9.4, 5.46], [4.61, 5.11, 6.0], [2.85, 2.34, 8.97], [4.4, 1.46, 0.6], [0.45, 0.36, 2.93]], "O": [[6.26, 0.35, 1.8], [4.69, 8.51, 7.5], [9.84, 7.44, 9.66], [7.48, 7.21, 6.8], [6.37, 1.48, 4.51], [4.83, 2.7, 2.64], [7.4, 4.82, 9.64], [8.72, 1.83, 2.59], [8.19, 7.63, 1.19], [6.99, 3.04, 0.9], [7.39, 7.65, 3.96], [8.98, 9.56, 0.15], [0.14, 3.81, 9.64], [7.4, 3.91, 5.94], [9.24, 5.72, 7.61], [2.39, 8.81, 7.6], [1.65, 0.81, 6.08], [10.07, 3.22, 5.24], [1.56, 5.43, 0.97], [8.75, 4.96, 4.25], [4.26, 3.98, 0.77], [4.14, 0.93, 7.53], [0.07, 10.0, 8.35], [4.62, 8.47, 0.74], [3.23, 1.46, 4.44], [9.81, 2.48, 7.7], [8.65, 4.75, 1.44], [0.56, 4.21, 3.22], [5.71, 6.72, 2.62], [7.05, 0.05, 6.29], [5.14, 7.75, 4.75], [6.52, 4.25, 3.79], [2.62, 0.07, 9.86], [6.26, 0.25, 9.66]]}}, "density": {"method": "The volume that VASP's r²SCAN+rVV10 gave after the learned potential's quench.", "known_error": "It was 4% from the measured density (root mean square) in 45 oxide glasses and dense films.", "g_per_cm3": 2.44}, "thermal_conductivity": {"method": "Calculated by the harmonic theory of Allen and Feldman, in r²SCAN+rVV10 without spin, by our plane-wave PAW DFT code. That relaxed the cell's atoms again at its volume, to 0.003 eV/Å, and found its force constants by perturbation theory, at 500 eV and Γ. They were interpolated to 4×4×4 wavevectors, with the long-ranged forces of the Born charges. A mode's diffusivity sums its couplings to the others by the heat flux, and we gave that sum's delta function a Gaussian's standard deviation of 1.6 meV, which is four spacings of the lower half of the modes. The modes have Bose–Einstein statistics, and the structure is frozen at every temperature. Anharmonicity, the long free paths of sound waves, any electrons' heat and a film's interfaces are left out.", "known_error": "It usually reads low, and it failed its check on films. For about 55 bulk oxide glasses at room temperature, it gave a median 0.8 of the measured value, and 0.65 to 1.1 for eight in ten. About a quarter of those were measured as diffusivities, which we multiplied by our own heat capacities. For 19 oxide and nitride films the median was 0.8 too, but that range was 0.5 to 1.6, and it predicted the changes between one laboratory's films no better than assuming none. In–Zn and In–Ga–Zn oxides read 0.45 to 0.75, and no oxide of Hf or Zr could be checked. Other temperatures are nearly unchecked, and the cold values can be much lower still, as Si₃N₄'s was at 100 K.", "at_300_k_w_per_m_k": 0.928, "along_x_y_and_z_at_300_k_w_per_m_k": [0.886, 0.918, 0.981], "by_temperature_w_per_m_k": {"100 K": 0.459, "150 K": 0.655, "200 K": 0.784, "250 K": 0.869, "300 K": 0.928, "400 K": 1.01, "500 K": 1.06, "600 K": 1.09}}, "dielectric_response": {"method": "Perturbation theory in r²SCAN+rVV10 by our DFT code, on a shifted 2×2×2 mesh, with the ions' part from the harmonic modes at Γ. One soft mode can dominate that part in a cell.", "known_error": "These weren't themselves checked against measurements. In 356 oxide cells both constants were a median 2% above those of a method in VASP, whose static constant erred by about 25% against measured oxides. That one was 1.6 to 1.8 times too high for five of nine films with much La or Zr, and only 0.4 to 0.6 of the four highest measured constants, those of Nb₂O₅, SrTa₂O₆, LaLuO₃ and a bismuth borate.", "electronic_dielectric_constant": 2.84, "static_dielectric_constant": 7.17, "mean_born_charges_e": {"B": 1.9, "Mg": 2.03, "N": -1.99, "O": -1.72}}, "notes_on_the_results": {"caution": ["In this cell, as last relaxed in r²SCAN+rVV10 by our DFT code, boron has only two neighbours within 2 Å at 4 of 24 sites. The learned potential's fast quench often leaves such atoms, which a real glass needn't have. In r²SCAN+rVV10, cells with them typically have a harmonic mode at 1,800 to 2,100 cm⁻¹, which cells without them lack."]}, "run_times": ["r²SCAN+rVV10 relaxation, perturbation theory with a field and Allen–Feldman sums in our DFT code (96 atoms): 354 s on 16 vCPUs (AMD EPYC)."]}